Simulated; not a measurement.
{"formula": "Dy4N2Te3", "space_group": "P2_1/c", "property": "electric field gradients and quadrupole couplings", "method": {"name": "r²SCAN+rVV10", "program": "our DFT code", "known_error": "In our tests on 74 crystals, 83 quadrupole couplings of various elements lay typically 10% from the measured ones, and within 25% four times in five, though small ones can be far off."}, "notes": ["The gradients are for atoms at rest. Vzz is the tensor's principal value of largest size. A coupling is the size of eQVzz/h, for the isotope's tabulated quadrupole moment Q (Stone, IAEA, INDC(NDS)-0833, 2021). A site's number counts its element's sites in the structure's order.", "Spin–orbit coupling is left out, which can move the gradients at and beside Te. In our tests it moved some heavy elements' by next to nothing, and Bi's in Bi₂Se₃ by over half.", "Any hyperfine field from the 4f moments of Dy is left out.", "The remaining notes are on the crystal's structure and ground state.", "Dy is calculated as trivalent, with its 4f electrons held in the core, so their moment and levels are left out. Its PAW file is pslibrary's, regenerated with an added f projector that was set by agreement with VASP.", "The gap in r²SCAN+rVV10 is typically 20 to 30% too narrow, by our tests.", "With spin–orbit coupling a gap in r²SCAN+rVV10 is usually too narrow, so it needn't be nearer the real one than the gap without.", "The ground state's values with spin–orbit coupling are our DFT code's without it, plus the changes that VASP finds in r²SCAN, since our DFT code can't add it with our PAW files that hold 4f electrons in the core."], "caution": "Some of these results are doubtful; see the notes after them.", "structure": {"cell": {"a": 7.205, "b": 11.669, "c": 12.939, "beta": 122.19}, "sites": [["Dy", "4e", 0.062, 0.1585, 0.3886], ["Dy", "4e", 0.135, 0.1041, 0.1652], ["Dy", "4e", 0.2258, 0.6398, 0.8606], ["Dy", "4e", 0.2958, 0.0838, 0.8142], ["N", "4e", 0.0189, 0.0116, 0.2697], ["N", "4e", 0.086, 0.2397, 0.7459], ["Te", "4e", 0.2216, 0.6531, 0.6016], ["Te", "4e", 0.3556, 0.5179, 0.1039], ["Te", "4e", 0.4446, 0.1631, 0.0719]], "relaxed_in": "r²SCAN+rVV10", "starting_structure": "a calculated one from the Materials Project"}, "values": {"sites": {"Dy1": {"Vzz_1e21_V_per_m2": null}, "Dy2": {"Vzz_1e21_V_per_m2": null}, "Dy3": {"Vzz_1e21_V_per_m2": null}, "Dy4": {"Vzz_1e21_V_per_m2": null}, "N1": {"Vzz_1e21_V_per_m2": -1.56, "asymmetry": 0.09, "Vzz_axis": "at 38° to its shortest bond (to Dy)", "isotope": "14N", "quadrupole_coupling_size_MHz": 0.772, "highest_NQR_line_MHz": 0.596}, "N2": {"Vzz_1e21_V_per_m2": -1.68, "asymmetry": 0.41, "Vzz_axis": "at 27° to its shortest bond (to Dy)", "isotope": "14N", "quadrupole_coupling_size_MHz": 0.832, "highest_NQR_line_MHz": 0.71}, "Te1": {"Vzz_1e21_V_per_m2": 8.99, "asymmetry": 0.85}, "Te2": {"Vzz_1e21_V_per_m2": 6.09, "asymmetry": 0.51}, "Te3": {"Vzz_1e21_V_per_m2": 6.6, "asymmetry": 0.51}}}, "ground_state": {"method": "r²SCAN+rVV10", "program": "our DFT code", "energy_above_hull_meV_per_atom": 3, "magnetic_order_without_4f_moments": "none"}, "notes_on_the_results": {"notes": ["In 10²¹ V/m², Vzz comes out as +24.4 (asymmetry 0.64) at Dy1, +26.6 (asymmetry 0.53) at Dy2, +27.9 (asymmetry 0.55) at Dy3 and +21.5 (asymmetry 0.63) at Dy4. That isn't given as a value, since the 4f electrons are frozen as a round shell, which leaves out their own gradient.", "By Löwdin's projections, N1's p orbital along the axis of Vzz holds 1.41 electrons, and the two across it 1.40 each on average; N2's p orbital along the axis of Vzz holds 1.41 electrons, and the two across it 1.40 each on average. These counts move charge from anions to cations, so they compare only between sites with like neighbours, and to about 0.03 electron. In our tests an imbalance of under 0.2 electron followed the gradient poorly.", "Where the asymmetry is near 1, Vzz's sign and axis say little.", "The remaining notes are on the crystal's structure and ground state.", "The ground state's band edges weren't searched for again with spin–orbit coupling, so its gap with that may be too wide."]}, "run_times": {"this_property": ["Our DFT code, r²SCAN+rVV10 single point with electric field gradients (36 atoms, 54 k-points): 59 s on 16 vCPUs (AMD EPYC).", "Our DFT code, r²SCAN+rVV10 single point (36 atoms, 54 k-points): 68 s on 16 vCPUs (AMD EPYC).", "Together these used 34 vCPU-minutes."]}}